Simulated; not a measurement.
{"formula": "C7H12AgNO3S", "space_group": "C2", "property": "band gap under pressure", "method": {"name": "r²SCAN+rVV10, from cells of slightly less and more volume with the shape and atoms relaxed, at 0 K", "program": "dft", "known_error": "In our tests of r²SCAN on nine mostly stiff crystals without moments, the gap's dE/d ln V was on average 1.0 eV from the measured one and its dE/dP 7 meV per GPa, though a soft crystal's error per GPa can be many times that."}, "notes": ["The remaining notes are on the crystal's structure and ground state.", "r²SCAN+rVV10 puts Cu's and Ag's filled d levels too high, so such a compound's gap is typically 0.6 to 1.1 eV too narrow, and can close."], "caution": "Some of these results are doubtful; see the notes after them.", "values": {"gap_slope_with_pressure_meV_per_GPa": null, "gap_slope_with_log_volume_eV": null, "least_direct_gap_slope_with_log_volume_eV": null, "hydrostatic_bulk_modulus_GPa": null}, "structure": {"cell": {"a": 15.913, "b": 4.738, "c": 14.056, "beta": 110.78}, "sites": [["Ag", "4c", 0.0384, -0.012, 0.4252], ["C", "4c", 0.016, 0.5915, 0.7874], ["C", "4c", 0.1635, 0.5748, 0.3374], ["C", "4c", 0.1618, 0.8829, 0.0045], ["C", "4c", 0.1899, 0.88, 0.3296], ["C", "4c", 0.1516, 0.2214, 0.6425], ["C", "4c", 0.1966, 1.0017, 0.1107], ["C", "4c", 0.2691, 0.9013, 0.2915], ["O", "4c", 0.1147, 0.0555, 0.6848], ["O", "4c", 0.1306, 0.2613, 0.5481], ["O", "4c", 0.1854, 0.254, 0.127], ["N", "4c", 0.2408, 0.8219, 0.1852], ["H", "4c", 0.0026, 0.7982, 0.8127], ["H", "4c", 0.0026, 0.4258, 0.834], ["H", "4c", 0.1039, 1.0066, 0.9592], ["H", "4c", 0.0859, 0.5828, 0.7924], ["H", "4c", 0.1336, 0.9962, 0.2759], ["H", "4c", 0.1642, 0.4508, 0.272], ["H", "4c", 0.1441, 0.6604, 0.0042], ["H", "4c", 0.2076, 0.982, 0.4038], ["H", "4c", 0.2092, 0.4767, 0.4067], ["H", "4c", 0.2132, 0.9027, -0.0301], ["H", "4c", 0.2073, 0.6202, 0.7012], ["H", "4c", 0.2413, 0.6131, 0.1687], ["S", "4c", 0.0524, 0.5354, 0.3443]], "relaxed_in": "r²SCAN+rVV10", "starting_structure": "a measured one from the Crystallography Open Database"}, "ground_state": {"method": "r²SCAN+rVV10", "program": "dft", "energy_above_hull_meV_per_atom": 154, "band_gap_eV": 3.54, "magnetic_order": "none"}, "notes_on_the_results": {"notes": ["Under pressure the structure rearranges, with atoms moving by up to 0.19 Å, so the numbers that follow may be far off, and don't count as results. With 2% less and more volume (steps of 0.02 in ln V), and the shape and atoms relaxed, the pressure changes by +0.20 and −0.17 GPa, which is a bulk modulus of 9.2 GPa. Each 1% of volume changes a by 0.28%, b by 0.26% and c by 0.61%, and the angles too. The r²SCAN+rVV10 gap changes by −8 meV when squeezed and by +15 meV when stretched, so dE/d ln V is 0.56 eV and dE/dP is −60.9 meV per GPa. The least direct gap changes by −7 meV when squeezed and by +14 meV when stretched, so its dE/d ln V is 0.52 eV and its dE/dP is −56.4 meV per GPa.", "Its elastic constants didn't settle whether the structure is mechanically stable, and these results are for it with its symmetry kept.", "The remaining notes are on the crystal's structure and ground state.", "The crystal's relaxation moved far from the starting structure.", "Its volume ends 6% smaller and its cell's c ends 9% shorter than in the measured structure from which it began. The calculation leaves out thermal and zero-point expansion."]}, "run_times": {"this_property": ["r²SCAN+rVV10 relaxation in a fixed cell, 9 runs (50 atoms, 108 k-points): from 37 s (1 step) to 3.7 min (13 steps) on 16 vCPUs (AMD EPYC), summing to 20 min.", "r²SCAN+rVV10 single point with band energies, 3 runs (50 atoms, 25 k-points, bands at 27 k-points): 16 to 17 s each on 16 vCPUs (AMD EPYC), summing to 49 s.", "Together these used 5.4 vCPU-hours."]}}